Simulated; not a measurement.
{"formula": "Na", "space_group": "Im-3m", "property": "the elastic constants, and the bulk, shear and Young's moduli", "method": {"name": "small strains, starting from the crystal as relaxed in r²SCAN+rVV10", "program": "our DFT code", "run_in": "r²SCAN+rVV10", "as_run": ["Our DFT code strained the relaxed crystal, in r²SCAN+rVV10."], "in_general": "The cell is strained slightly along each independent direction, its atoms are relaxed, and the elastic constants are read from the stresses, in the ground state's own method and magnetic order. The moduli are Hill's means for a dense polycrystal at 0 K. They say how a perfect crystal gives at first, and nothing of when it yields or breaks. Our DFT code, VASP or ABINIT gives the forces and stresses, and our own scripts fit the constants to them. Outside our DFT code they also relax the atoms, and they correct VASP's stress for its cutoff."}, "notes": ["Our DFT code strained the relaxed crystal, in r²SCAN+rVV10."], "caution": "Some of these results are doubtful; see the notes after them.", "values": {"bulk_modulus_in_GPa": 8, "shear_modulus_in_GPa": 3, "Young's_modulus_in_GPa": 8}, "structure": {"cell": {"a": 4.208}, "sites": [["Na", "2a", 0, 0, 0]], "relaxed_in": "r²SCAN+rVV10", "starting_structure": "a measured one from the Crystallography Open Database"}, "notes_on_the_results": {"notes": ["Elastic constants in GPa (atoms relaxed under strains of about 2%): C₁₁ = 9.0, C₁₂ = 7.3, C₄₄ = 6.5.", "A polycrystal, by Hill's mean: bulk modulus 7.9 GPa, shear modulus 3.0 GPa, Young's modulus 7.9 GPa, Poisson's ratio 0.33. The crystal is so anisotropic that the mean is only a rough guide, since Reuss's and Voigt's bounds put the shear modulus between 1.7 and 4.2 GPa."]}, "run_times": {"this_calculation": ["Our DFT code, r²SCAN+rVV10 relaxation in a fixed cell for the elastic constants, 2 runs (1 atom, 22×22×22 k-mesh, 1 step): 4 s each on 16 vCPUs (AMD EPYC)."]}}